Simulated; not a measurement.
{"formula": "Y3RuAl3Si2", "space_group": "P-62m", "property": "orbital make-up of the electronic states", "method": {"name": "r²SCAN, with Löwdin's projections of the states", "program": "our DFT code", "known_error": "In our tests on 61 crystals, our DFT code and VASP agreed within 0.05 eV on a centre and 1 point on a share nine times in ten, but another choice of orbitals often changes a share by 10 to 60% of itself, and typically moves a centre by 0.1 eV, or by 0.3 for an early metal's d and 0.7 for a metal's p."}, "notes": ["Our DFT code projects the states on free atoms' orbitals, made orthogonal by Löwdin's method, and our own script averages over energy, so counts and shares are approximate.", "A shell's centre is the mean energy of the middle 80% of its filled states, over all its element's atoms, and its marks are the means around their 10% and 90% points. Its count includes its share of the bonds, so a formally empty shell has one too.", "Energies are from the Fermi level, and states are counted down to −12 eV, or −17 for Y 4d, Al 3p and Si 3p. A shell may have gaps between its marks, so its centre is a mean and needn't be a level. Weight in a distant band can pull a mark far out, and the centre too.", "Densities of states are of both spins, and are converged to about 5%, except beside narrow peaks and in dips. Those at the Fermi level are averaged over about 0.1 eV, so beside a steep edge they take in its tail.", "The rest of the states lies in shells that aren't named, such as most elements' outer s, or in no orbital, as between the atoms. Most metals' empty p shells aren't projected on, so their neighbours' counts and shares take in part of that weight.", "The d shell of Y is wide enough to take in part of the neighbours' states, so its weight in the filled states and at the Fermi level can be too high."], "structure": {"cell": {"a": 6.894, "c": 4.247}, "sites": [["Y", "3f", 0.42, 0, 0], ["Ru", "1a", 0, 0, 0], ["Al", "3g", 0.7712, 0, 0.5], ["Si", "2d", "1/3", "2/3", 0.5]], "relaxed_in": "r²SCAN", "starting_structure": "a calculated one from the Alexandria database"}, "values": {"filled_shells": {"Y 4d": {"electrons_per_atom": 2.1, "centre_eV": -2.45, "lower_mark_eV": -6.6, "upper_mark_eV": -0.5}, "Ru 4d": {"electrons_per_atom": 7.5, "centre_eV": -1.92, "lower_mark_eV": -3.6, "upper_mark_eV": -0.8}, "Al 3p": {"electrons_per_atom": 2.1, "centre_eV": -3.14, "lower_mark_eV": -7.5, "upper_mark_eV": -0.6}, "Si 3p": {"electrons_per_atom": 3.1, "centre_eV": -2.68, "lower_mark_eV": -5.3, "upper_mark_eV": -1.1}}, "states_at_the_fermi_level_per_eV_per_atom": 0.31, "mean_states_per_eV_per_atom_in_ranges_from_the_fermi_level": {"−1.5 to 0 eV": 0.56, "−0.3 to 0 eV": 0.36, "0 to 0.3 eV": 0.22, "0 to 1.5 eV": 0.36}, "shares_at_the_fermi_level_percent": {"Y 4d": 41, "Al 3p": 23, "Ru 4d": 15, "Si 3p": 9, "the rest": 11}, "states_at_the_fermi_level_per_eV_per_atom_of_its_element": {"Y 4d": 0.38, "Ru 4d": 0.43, "Al 3p": 0.21, "Si 3p": 0.13}}, "ground_state": {"method": "r²SCAN", "program": "our DFT code", "energy_above_hull_meV_per_atom": 0, "magnetic_order": "none"}, "notes_on_the_results": {"notes": ["Within 1.5 eV of the Fermi level the density of states, per eV and atom and averaged over about 0.1 eV, is highest (1.02) at the lower end of that range. Within 1.5 eV of the Fermi level it is lowest (0.21) at +0.30 eV."]}, "run_times": {"this_property": ["Our DFT code, r²SCAN single point with density of states (9 atoms, 324 k-points, 1,936-point k-mesh for the density of states): 15 s on 16 vCPUs (AMD EPYC)."]}}